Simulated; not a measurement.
{"formula": "Sc2GeSe4", "space_group": "Fd-3m", "property": "point defect", "of": {"defect": "F on Se's site"}, "method": {"name": "HSE06 supercell at one k-point, with the atoms held where r²SCAN+rVV10 left them after a search in PBEsol, and corrected for its size", "program": "VASP 6.6.1, with our DFT code for the band gap and the permittivities, our DFT code for the step to the valence-band top, and pydefect 0.10.1 for the correction", "known_error": "Twenty donors' levels were 0.13 eV from measured ones on average, but the eight deeper than 0.1 eV were 0.3 off and the worst 1.2. Any check of this hybrid's levels against measurement, here or in the notes, used r²SCAN's step from the supercell's highest filled level to the valence-band top. None was repeated with the hybrid's own step, which is used here. That step is calculated in our DFT code, and is taken to be the same in VASP."}, "notes": ["Charges from +1 to −1 were calculated, in a supercell of 56 atoms whose images lie 11.3 Å apart. There, at one mean-value k-point, away from Γ, VASP relaxed ten defect structures with PBEsol, and then, with r²SCAN+rVV10, the best at each charge that the defect held. A relaxation stops, often at its first step in the second functional, once it is predicted to gain under 4 meV more in the first or 8 meV in the second, and that gain is counted. One that runs out of steps may have up to 50 meV left. The size correction (after Kumagai and Oba) uses a static permittivity of 21.", "Only the nearest neighbours are listed, so longer bonds may be left out."], "caution": "Some of these results are doubtful; see the notes after them.", "values": {"host_band_gap_eV": 1.25, "stable_charges": [1, 0], "further_charges_may_be_stable": true, "transition_levels": [{"charges": "+1/0", "above_valence_band_eV": null, "below_conduction_band_eV": null}]}, "structure": {"origin_choice": 2, "cell": {"a": 11.253}, "sites": [["Sc", "16c", 0, 0, 0], ["Ge", "8b", 0.375, 0.375, 0.375], ["Se", "32e", 0.2402, 0.2402, 0.2402]], "relaxed_in": "r²SCAN+rVV10", "starting_structure": "a calculated one from the Open Quantum Materials Database"}, "ground_state": {"method": "r²SCAN+rVV10", "program": "our DFT code", "energy_above_hull_meV_per_atom": 88, "magnetic_order": "none"}, "notes_on_the_results": {"notes": ["VASP then ran HSE06 on three of the defect's structures and on the perfect cell, with the atoms held. Those are the states that were stable in r²SCAN or might become so, and the hybrid hasn't tested any other charge. The valence-band top is the perfect cell's highest level, moved by HSE06's own step from its k-point to the true top, and the gap of 1.2 eV is HSE06's by our DFT code. The step from the perfect cell's highest filled level to the valence-band top is 0.24 eV, by two HSE06 runs in our DFT code on r²SCAN+rVV10's structures: the perfect supercell at its one k-point, and the crystal's own cell on a k-mesh. Having only one k-point shifts that level, usually downwards through the exact exchange, and counting the step from it cancels that error.", "A carrier is widely spread in the hybrid. In so small a cell its exchange with itself and the size correction then make its level too deep, so that isn't settled.", "A charge of −1 isn't counted, since its last carriers are probably the band's own, which only so small a cell holds near the defect.", "As the Fermi level rises through the gap, the defect's charge seems to go from +1 to 0, then −1. (+1/0) isn't settled, and came out 1.09 eV above the valence-band top and 0.16 eV below the conduction-band bottom. (0/−1) isn't settled, and came out 1.18 eV above the valence-band top and 0.07 eV below the conduction-band bottom.", "Counting from the valence-band top, the study from r²SCAN+rVV10's energies, in the same gap, has (+1/0) at 1.22 eV.", "At a charge of +1, it has 3 Sc at 2.27 Å, where Se had 1 Ge at 2.63 Å and 3 Sc at 2.71 Å (of which 1 Ge is now 3.35 Å away), and lies 0.9 Å off the site. At a charge of 0, with one unpaired electron and 32% of the atoms' spin on four Sc, it has 3 Sc at 2.26 Å, where Se had 1 Ge at 2.63 Å and 3 Sc at 2.71 Å (of which 1 Ge is now 3.35 Å away), and lies 0.8 Å off the site. At a charge of −1, it has 3 Sc at 2.22 to 2.36 Å, where Se had 1 Ge at 2.63 Å and 3 Sc at 2.71 Å (of which 1 Ge is now 3.35 Å away), and lies 0.8 Å off the site.", "At a charge of 0 and −1 a carrier has a wide orbital, which in so small a cell gains up to 0.09 eV too much by exchange with itself, so it may be bound that much less.", "At a charge of −1 the extra electrons spread widely from each of the search's usual starting structures that settled in PBEsol, whose conduction band lies too low. So four distorted starting structures were relaxed again at a k-point where that band lies 0.17 eV higher. None gave a settled structure with those electrons localised in the gap. A DX centre isn't ruled out.", "The remaining notes are on the crystal's structure and ground state.", "Another structure of this formula, one built by analogy in space group Pnma, lies 16 meV per atom below the crystal.", "At its size, the gap in r²SCAN+rVV10 is typically 20 to 40% too narrow, by our tests, and can be under half the real one."]}, "run_times": {"this_property": ["Our DFT code, r²SCAN single point, 2 runs (14 atoms): 8 s (3×3×3 k-mesh) and 10 s (5×5×5 k-mesh) on 4 vCPUs (AMD EPYC).", "Our DFT code, r²SCAN single point with band energies, 3 runs (14 atoms, 4×4×4 k-mesh): from 12 s (bands at 15 k-points) to 16 s (bands at 33 k-points) on 4 vCPUs (AMD EPYC), summing to 42 s.", "Our DFT code, HSE06 single point with band energies (14 atoms, 4×4×4 k-mesh, bands at 2 k-points): 1.9 min on 16 vCPUs (AMD EPYC).", "Our DFT code, r²SCAN single point with band energies (14 atoms, 4×4×4 k-mesh, bands at 4 k-points): 9 s on 4 vCPUs (AMD EPYC).", "Our DFT code, r²SCAN DFPT Γ-point phonons, permittivity and Born charges with their ground state (14 atoms, 4×4×4 k-mesh, 6×6×6 k-mesh for the density and further k-points of its own for the field's response): 73 s on 16 vCPUs (AMD EPYC).", "pydefect, finite-size charge corrections, 12 runs: 2 to 4 s each on 4 vCPUs, summing to 27 s.", "Our DFT code, HSE06 single point of the perfect supercell for the step to the valence-band top (56 atoms, 1 k-point): 13 s on 16 vCPUs (Intel Xeon).", "Our DFT code, HSE06 single point with band edges for the step to the valence-band top (14 atoms, 80 k-points): 3.1 min on 16 vCPUs (Intel Xeon).", "Its runs, timed or not, include those on the perfect crystal, and the semilocal search for the defect's structures."]}}